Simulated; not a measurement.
{"formula": "Sm2Be2GeO7", "space_group": "P-42_1m", "property": "electric field gradients and quadrupole couplings", "method": {"name": "r²SCAN", "program": "our DFT code", "known_error": "In our tests on 74 crystals, 83 quadrupole couplings of various elements lay typically 10% from the measured ones, and within 25% four times in five, though small ones can be far off."}, "notes": ["The gradients are for atoms at rest. Vzz is the tensor's principal value of largest size. A coupling is the size of eQVzz/h, for the isotope's tabulated quadrupole moment Q (Stone, IAEA, INDC(NDS)-0833, 2021). A site's number counts its element's sites in the structure's order.", "Any hyperfine field from the 4f moments of Sm is left out.", "The remaining notes are on the crystal's structure and ground state.", "Sm is calculated as trivalent, with its 4f electrons held in the core, so their moment and levels are left out. Its PAW file is pslibrary's, regenerated with an added f projector that was set by agreement with VASP.", "Sm's empty 4f level may really lie below the conduction band, and narrow the gap.", "The gap in r²SCAN is usually too narrow, unless a real 4f level lies inside it."], "caution": "Some of these results are doubtful; see the notes after them.", "structure": {"cell": {"a": 7.504, "c": 4.849}, "sites": [["Sm", "4e", 0.1589, 0.6589, 0.4955], ["Be", "4e", 0.3659, 0.8659, 0.0434], ["Ge", "2a", 0, 0, 0], ["O", "2c", 0, 0.5, 0.8239], ["O", "4e", 0.358, 0.858, 0.7183], ["O", "8f", 0.0789, 0.1724, 0.7911]], "relaxed_in": "r²SCAN", "starting_structure": "a measured one from the Crystallography Open Database"}, "values": {"sites": {"Sm": {"Vzz_1e21_V_per_m2": null}, "Be": {"Vzz_1e21_V_per_m2": -0.46, "asymmetry": 0.64, "isotope": "9Be", "quadrupole_coupling_size_MHz": 0.59, "highest_NQR_line_MHz": 0.315}, "Ge": {"Vzz_1e21_V_per_m2": 0.83, "asymmetry": 0.0, "isotope": "73Ge", "quadrupole_coupling_size_MHz": 3.95, "highest_NQR_line_MHz": 0.658}, "O1": {"Vzz_1e21_V_per_m2": -0.66, "asymmetry": 0.67, "Vzz_axis": "at right angles to c", "isotope": "17O", "quadrupole_coupling_size_MHz": 0.409, "highest_NQR_line_MHz": 0.114}, "O2": {"Vzz_1e21_V_per_m2": -1.22, "asymmetry": 0.99, "isotope": "17O", "quadrupole_coupling_size_MHz": 0.757, "highest_NQR_line_MHz": 0.201}, "O3": {"Vzz_1e21_V_per_m2": 7.64, "asymmetry": 0.22, "Vzz_axis": "towards a neighbouring Ge", "isotope": "17O", "quadrupole_coupling_size_MHz": 4.73, "highest_NQR_line_MHz": 1.4}}}, "ground_state": {"method": "r²SCAN", "program": "our DFT code", "energy_above_hull_meV_per_atom": 0, "magnetic_order_without_4f_moments": "none"}, "notes_on_the_results": {"notes": ["In 10²¹ V/m², Vzz comes out as −21.4 (asymmetry 0.01) at Sm. That isn't given as a value, since the 4f electrons are frozen as a round shell, which leaves out their own gradient.", "By Löwdin's projections, O1's p orbital along the axis of Vzz holds 1.69 electrons, and the two across it 1.67 each on average; O2's p orbital along the axis of Vzz holds 1.69 electrons, and the two across it 1.68 each on average; O3's p orbital along the axis of Vzz holds 1.55 electrons, and the two across it 1.75 each on average. These counts move charge from anions to cations, so they compare only between sites with like neighbours, and to about 0.03 electron. In our tests an imbalance of under 0.2 electron followed the gradient poorly.", "Where the asymmetry is near 1, Vzz's sign and axis say little."]}, "run_times": {"this_property": ["Our DFT code, r²SCAN single point with electric field gradients (24 atoms, 144 k-points): 26 s on 4 vCPUs (AMD EPYC).", "Our DFT code, r²SCAN single point (24 atoms, 144 k-points): 33 s on 4 vCPUs (AMD EPYC).", "Together these used 3.9 vCPU-minutes."]}}